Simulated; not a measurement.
{"formula": "UAu2", "space_group": "P6/mmm", "property": "dilute substitutional solute", "of": {"solute": "Mn"}, "method": {"name": "r²SCAN supercell, relaxed in a fixed cell and corrected for its strain", "program": "dft", "known_error": "In pure non-magnetic metals, plain r²SCAN missed 22 measured heats of solution by 0.13 eV on average and up to 0.5, 32 changes of volume by 0.6 Å³ and up to 3.8, with transition metals' the worst, and 18 bindings with a vacancy by 0.07 eV and up to 0.2, and all three heats at saturation were 0.3 to 0.7 eV too high; no compound was checked; no magnet was checked in this functional."}, "notes": ["One atom of Mn took the place of one of Au or U in an antiferromagnetic supercell of 48 atoms that repeats every 10.4 Å, and the atoms were relaxed in the fixed cell. Each of two unlike sites was calculated.", "The values leave out spin–orbit coupling.", "The remaining notes are on the crystal's structure and ground state.", "A measured crystal that otherwise matches it is reported with a distortion to a lower symmetry, which the calculated one lacks.", "A partly filled 5f shell has several states in r²SCAN, and a calculation can end in one that is up to 0.1 eV per atom above the lowest, with another gap and another ranking of the magnetic orders. In our tests, r²SCAN's volumes for metals with moments on uranium ran from 4% too small to 7% too large.", "DFT can miss strong correlation in the 5f bands of uranium, so the real states at the Fermi level may be quite different.", "r²SCAN can give a metal moments that are too large, or that the real one lacks, and can choose the wrong order."], "caution": "Some of these results are doubtful; see the notes after them.", "values": {"replaces": "Au", "heat_of_solution_from_its_element_eV": 0.21, "chemical_potential_of_the_replaced_atom_for_that_heat_from_its_element_eV": -0.72, "heat_of_solution_at_saturation_eV": 0.4, "change_of_volume_Å3_per_solute_atom": 1.1, "solute_moment_μB": 4.2}, "structure": {"cell": {"a": 4.794, "c": 3.152}, "sites": [["U", "1a", 0, 0, 0], ["Au", "2d", "1/3", "2/3", 0.5]], "relaxed_in": "r²SCAN", "starting_structure": "a calculated one from the Materials Project"}, "ground_state": {"method": "r²SCAN", "program": "dft", "energy_above_hull_meV_per_atom": 0, "magnetic_order": "antiferromagnetic"}, "notes_on_the_results": {"notes": ["Those differ slightly, which adds to the error of any difference between the runs, and can by itself fail a check.", "Its heat of solution on Au is 0.21 eV, counted from antiferromagnetic δ-Mn (space group Im-3m, lower in r²SCAN than its usual form). That is for the growth of the host that favours the solute most, with a chemical potential, counted from the element at 0 K, of −0.72 eV for Au, in equilibrium with elemental U. The heat would be 0.41 eV on U, in the growth that favours each. So those differences needn't be site preferences. The Mn prefers the site of Au to that of U by 1.27 eV where the host is grown poorest in Au, and the site of U to that of Au by 0.33 eV where it is poorest in U. At saturation the heat on Au is 0.40 eV, with chemical potentials, counted from the elements at 0 K, of −0.17 eV for Mn and −0.70 eV for Au, in equilibrium with solid Mn₂Au from the Materials Project and solid UMn from Alexandria. That heat depends on how stable solid UMn really is, for which only a predicted structure was used. The higher the heat at saturation, the less dissolves.", "With the Mn on Au, relaxing moves the nearest atoms: 5 Au by 0.12 Å inwards on average; 6 U by 0.05 Å outwards on average. The Mn ends 0.05 Å off the site, and as nearest neighbours has 5 Au at 2.65 to 3.04 Å and 6 U at 3.20 to 3.31 Å. By the cell's stress and the host's bulk modulus, each atom of Mn would swell the crystal by 1.1 Å³, or 5% of a mean atom's volume. The solute is set against the supercell relaxed without it, which lies 0.11 eV under the undistorted crystal. The Mn has a moment of 4.16 μB. A real solute's may fluctuate or be screened, which this calculation can't show, and its size and heat depend on it. The cell has a net moment of 4.48 μB, along the solute's.", "On U the Mn would change the volume by +6.2 Å³, has a moment of 4.25 μB, and has 2 U at 3.07 Å and 12 Au at 3.11 to 3.14 Å.", "No site between the atoms was calculated. Each cell was relaxed again after the Mn had been pushed 0.3 Å off its place, so that no symmetry could hold it. That lowered the cell's energy by 0.17 eV for the lone Mn on Au, and the results above are for that form. A lower form may still have been missed. Zero-point motion and the entropy of vibrations are left out.", "The remaining notes are on the crystal's structure and ground state.", "The ground state's moments on uranium are the spins alone, without the orbital moments that spin–orbit coupling brings. The real moments on uranium, and their order, may be quite different, and in many such metals they vanish.", "In its magnetic order, a distortion strains the crystal by up to 0.3%, which is averaged out in the structure that is given."]}, "run_times": {"this_property": ["Choice of a supercell: 2 s on 16 vCPUs (AMD EPYC).", "r²SCAN single point, 4 runs (spin-polarised): from 19 s (6 atoms, 1,512 k-points) to 18 min (48 atoms, 3×3×3 k-mesh) on 16 vCPUs (Intel Xeon), summing to 35 min.", "r²SCAN single point, 2 runs (48 atoms, 189 k-points, spin-polarised): 36 to 58 min each on 32 vCPUs.", "r²SCAN single point (6 atoms, 1,512 k-points, spin-polarised): 71 s on 16 vCPUs (Intel Xeon).", "r²SCAN single point, 6 runs (48 atoms, spin-polarised): from 33 min (3×3×3 k-mesh) to 2.5 h (189 k-points) on 32 vCPUs (Intel Xeon), summing to 7.5 h.", "r²SCAN relaxation in a fixed cell, 2 runs (48 atoms, 3×3×3 k-mesh, spin-polarised): 26 min (5 steps) and 64 min (4 steps) on 16 vCPUs (Intel Xeon).", "r²SCAN relaxation in a fixed cell (48 atoms, 3×3×3 k-mesh, spin-polarised, 4 steps): 1.9 h on 32 vCPUs (Intel Xeon).", "r²SCAN single point, with its SCF unconverged, 3 runs (48 atoms, 3×3×3 k-mesh, spin-polarised): 13 to 42 min each on 16 vCPUs (Intel Xeon), summing to 68 min.", "r²SCAN single point, with its SCF unconverged, 2 runs (48 atoms, 189 k-points, spin-polarised): 55 min to 1.9 h each on 32 vCPUs (Intel Xeon).", "r²SCAN single point, out of memory, 2 runs (48 atoms, 189 k-points, spin-polarised): 3 to 4 s each on 32 vCPUs (Intel Xeon).", "r²SCAN relaxation in a fixed cell, with its SCF unconverged (48 atoms, 3×3×3 k-mesh, spin-polarised): 18 min on 16 vCPUs (Intel Xeon).", "r²SCAN relaxation in a fixed cell, 4 runs (48 atoms, 3×3×3 k-mesh, spin-polarised): from 4.1 min (4 steps) to 30 min (5 steps) on 16 vCPUs (Intel Xeon), summing to 78 min.", "Together these used 521 vCPU-hours.", "Its runs, timed or not, include those on the perfect crystal, but not any shared ones behind its elements' energies and its competing phases."]}}